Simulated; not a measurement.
{"formula": "TaNiPdPt", "space_group": "I-4m2", "property": "Bader charges", "method": {"name": "r²SCAN, with Bader's analysis of the density", "program": "our DFT code", "known_error": "In our tests on over 100 crystals, our DFT code's and VASP's mean charges of an element differed by 0.01 e in the median, and by about 0.3 e at most, in perchlorates, where our DFT code's match a calculation with all the electrons."}, "notes": ["A Bader charge is not an oxidation state: in a salt it's usually smaller, and in an alloy it also counts how the atoms share the space.", "Our own script averages the atoms' charges, and gives any maximum of the density on a bond between two like atoms of a non-metal or metalloid to those atoms.", "Electrons between the atoms, as in an electride, count as an atom's unless the density has a maximum there.", "The values leave out spin–orbit coupling."], "structure": {"cell": {"a": 3.835, "c": 7.799}, "sites": [["Ta", "2a", 0, 0, 0], ["Ni", "2b", 0, 0, 0.5], ["Pd", "2c", 0, 0.5, 0.25], ["Pt", "2d", 0, 0.5, 0.75]], "relaxed_in": "r²SCAN", "starting_structure": "a calculated one from the Alexandria database"}, "values": {"mean_charges_e": {"Ta": 1.63, "Ni": -0.14, "Pd": -0.5, "Pt": -1.0}, "mean_basin_volumes_Å3": {"Ta": 12.4, "Ni": 11.7, "Pd": 15.2, "Pt": 18.1}}, "ground_state": {"method": "r²SCAN", "program": "our DFT code", "energy_above_hull_meV_per_atom": 26, "magnetic_order": "none"}, "run_times": {"this_property": ["Our DFT code, r²SCAN single point with Bader charges (4 atoms, 3,456 k-points): 35 s on 4 vCPUs (AMD EPYC)."]}}